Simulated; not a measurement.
{"property": "capture of carriers at a defect's level", "host": "quartz-type GeO₂", "formula": "GeO2", "space_group": "P3_121", "defect": "S on a site of O", "symbol": "S_O", "level": "(+2/+1)", "method": "Every value is calculated by DFT, and not measured, in our plane-wave PAW DFT code. Each is under its method's name: the screened hybrid HSE06; DD-r²SCAN, which is r²SCAN with a share of 1/ε∞ = 0.339 of unscreened exact exchange; the middle-range hybrid HISS; or plain r²SCAN, whose gap is too narrow. The cell has 126 sites, on r²SCAN's lattice, with one mean-value k-point and smooth cutoffs centred on 510 eV (HSE06 and HISS) and 540 eV (DD-r²SCAN and r²SCAN). Each charge's start came from a search of many sites, shapes and spins in r²SCAN and HSE06, on an earlier build. HSE06 relaxed those starts. To find two states that a downhill path joins, one charge's structure is then given the other charge and relaxed. Each method relaxed both states at those spins, and followed each along the line through the minima, with closed shells kept unpolarised. Lower electronic states were searched for at both minima's structures, and not at the other points. The points take a looser SCF tolerance than the default, which moved a test's energy by under 0.2 meV. Where the carrier leaves its orbital on the defect, the difference of the two curves is extended as a straight line. Levels have Kumagai and Oba's correction (Phys. Rev. B 89, 195205), and count from that method's own band edges. The ions beyond the cell are added, as a second vibration that a point charge displaces, to the relaxation energies, Huang–Rhys factors, light, barriers and cross-sections. Cross-sections follow Alkauskas, Yan and Van de Walle (Phys. Rev. B 90, 075202), on each method's anharmonic curves. All take HSE06's electron–phonon coupling with the bands within 26 meV of the edge, uncorrected for the cell's charge, and a point charge's Sommerfeld factor at HSE06's harmonic mean mass. That analysis is by our own code. There is no spin–orbit coupling, dispersion term, vibrational entropy or narrowing of the gap by vibrations.", "lab_check": {"result": "This kind missed most of the marks that were set before it was compared with measurements. Only its levels passed. The figures are HSE06's, mostly for Si, Ge and GaN, and no gate oxide or silicon nitride was checked.", "levels": "Passed in HSE06 and DD-r²SCAN, and missed in the other two. 55 of 57 were found, and missed by 0.13 eV on average (10% of the gap), and by up to 0.67. DD-r²SCAN's missed by 0.13, HISS's by 0.18 and r²SCAN's by 0.28. Differences within a host missed by 0.14 eV, which is 90% of their mean size, though those over 0.2 eV had the right sign in 93% of pairs. The only three in oxides (Ga₂O₃ and ZnO) were all about 0.4 eV too shallow (34 to 71% of their depth). HSE06's gaps of GaN and AlN are 8% too narrow, and the other hybrids' 5 to 16% too wide. Oxides' gaps may be further off.", "relaxation_energies": "Missed. 20 were too large by 0.17 eV on average (53% of the measured mean), as an offset and not a factor, and the other hybrids' were larger still. In GaN about 0.07 eV of that comes from how the measured ones are defined. Changes within a host were good to 28%, and those over 0.1 eV had the right sign in 96% of pairs. Ten phonon energies were 37% too low, largely as they leave out the ions beyond the cell.", "light": "Missed. All 16 energies were too low, by 0.45 eV on average (17%; DD-r²SCAN's missed by 12% and HISS's by 11%) and by up to 1.3 in ZnO, though changes over 0.2 eV within a host all had the right sign. Ten widths in GaN were within 11% on average, but their order was unreliable.", "cross_sections": "Missed badly. 30 of 44 got a value. The 16 that release under three times their relaxation energy were off by a median factor of 10, and by up to 10⁵. The other 14 were off by a median factor of about 6,000, and by up to 10¹⁰ or more, nearly all too low, as were all 7 at attractive centres.", "barriers": "Missed. The cross-sections' own had a value for only 11, which missed by 0.02 eV on average, or as much as their size. Of the 16 classical barriers on the curves, 8 were under 0.1 eV, and the rest were 0.12 to 2.3 eV. So a high barrier or a small cross-section here doesn't show that the real capture is slow."}, "known_error": "A random sample, of 69 levels of 25 defects, was repeated in HSE06 in a cell about twice as large, at one k-point. In gaps over 2 eV the levels moved by 0.3% of the gap on average, the relaxation energies by 1.5% of their mean and the barriers by 5% of theirs. In narrower gaps those were 1.3%, 7% and 27%, the last mostly in a few cases. Cross-sections typically moved under twofold, but at worst by over 10⁵ (in Ge). By the later, fuller set of those repeats, about one in nine distances between the minima, and one in seven Huang–Rhys factors, moved by 10% or more. Searching 26 crossings in all coordinates changed their barriers by about 20% of their mean, and lowered 5 by over 0.1 eV. In a small cell, VASP's HSE06 repeated 172 sums of the two relaxation energies to 0.3% of their mean in the wider gaps, and to 0.5% in the narrower. In one more it ended in another electronic state, and was 55% higher. A barrier that rests on an extended curve is rough. Searching 61 defects again, with three times the random moves, found a lower state at 7 of their 183 stable charges (4%).", "definitions": "Q is the mass-weighted distance along the straight line from the higher charge's minimum (x = 0) to the lower's (x = 1). A charge's relaxation energy is its energy at the other's structure above its own minimum. Its phonon energy is from the cell's curvature along Q about that minimum, and its Huang–Rhys factor counts the phonons in its relaxation. A barrier on the curves is the least classical energy at which the two states meet, with the carrier at its band's edge. Tunnelling or a crossing off the line can make a real activation energy far lower, and a repulsive centre's field adds to it. Marcus's is (released − λ)²/4λ, for the mean relaxation energy λ, where the two are within twofold. A capture is inverted if it releases more than the final charge's relaxation energy. Light's energies are vertical ones, between the level and that band's edge. They're given where they lie in the gap and both charges keep the carrier on the defect, and don't show that it glows. A width is at half height, for a Gaussian. It takes one vibration along the line for all those in the cell, and so is narrower than they would give wherever soft and stiff ones both take part. A cross-section is for direct capture by many phonons alone, into one final structure, and is the coefficient over √(3kT/m), with the density-of-states mass. It leaves out capture through excited or hydrogen-like states, other vibrations, Auger capture and light, so a real one can be far larger. The carrier is taken to be in its band, though many oxides trap holes by themselves. A host's atom between the sites, with an empty site beside it, has sometimes just swung aside by about 1 Å, with its bonds whole. A small v is a vacancy.", "notes_with_values_in_HSE06_unless_they_name_another_method": ["Some of these results are doubtful; see the notes after them."], "band_gap_eV": {"HSE06": 5.58, "DD-r²SCAN": 7.82, "HISS": 6.91, "r²SCAN": 4.22}, "level_above_valence_band_eV": {"HSE06": 3.05, "DD-r²SCAN": 4.15, "HISS": 3.73, "r²SCAN": 2.09}, "distance_between_the_minima_u½Å": {"HSE06": 7.82, "DD-r²SCAN": 8.46, "HISS": 8.43, "r²SCAN": 7.89}, "longest_move_of_an_atom_Å": {"HSE06": 0.46, "DD-r²SCAN": 0.48, "HISS": 0.48, "r²SCAN": 0.47}, "part_of_each_relaxation_energy_from_ions_beyond_the_cell_eV": 0.29, "states": [{"charge": 2, "net_spin_μB": 0, "structure_in_HSE06": "One Ge lies between the sites, with 3 O at 1.71 to 1.89 Å and 1 S at 2.29 Å. One S lies between the sites, with 1 O at 1.60 Å and 2 Ge at 2.29 to 2.36 Å. A 2-fold site of O is empty, 1.91 Å from the Ge and 1.21 Å from the S. A 4-fold site of Ge is empty, 1.36 Å from the Ge and 1.38 Å from the S. The two empty sites are 1.74 Å apart. Those two atoms are 2.29 Å apart.", "relaxation_energy_eV": {"HSE06": 1.68, "DD-r²SCAN": 1.89, "HISS": 1.91, "r²SCAN": 1.5}, "phonon_energy_meV": {"HSE06": 17, "DD-r²SCAN": 17, "HISS": 17, "r²SCAN": 16}, "Huang_Rhys_factor": {"HSE06": 87.0, "DD-r²SCAN": 96.0, "HISS": 97.0, "r²SCAN": 81.0}}, {"charge": 1, "net_spin_μB": 1, "structure_in_HSE06": "One Ge lies between the sites, with 2 O at 1.75 to 1.76 Å and 1 S at 2.35 Å. One S lies between the sites, with 1 O at 1.61 Å and 2 Ge at 2.31 to 2.35 Å. A 2-fold site of O is empty, 1.62 Å from the Ge and 1.63 Å from the S. The two empty sites are 1.74 Å apart. Those two atoms are 2.35 Å apart.", "relaxation_energy_eV": {"HSE06": 1.62, "DD-r²SCAN": 1.93, "HISS": 1.93, "r²SCAN": 1.46}, "phonon_energy_meV": {"HSE06": 14, "DD-r²SCAN": 14, "HISS": 14, "r²SCAN": 14}, "Huang_Rhys_factor": {"HSE06": 97.0, "DD-r²SCAN": 120.0, "HISS": 120.0, "r²SCAN": 89.0}}], "electron_capture": {"reaction": "S_O(+2) + e⁻ → S_O(+1)", "centre": "attractive", "energy_released_eV": {"HSE06": 2.53, "DD-r²SCAN": 3.67, "HISS": 3.18, "r²SCAN": 2.13}, "barrier_rests_on_an_extended_curve_in": "HSE06, DD-r²SCAN, HISS and r²SCAN", "barrier_on_the_curves_eV": {"HSE06": "0.1 to 0.3, by where the extension begins", "HISS": "0.3 to 0.6, by where the extension begins", "r²SCAN": 0.08}, "Marcus's_barrier_eV": {"HSE06": 0.12, "DD-r²SCAN": 0.41, "HISS": 0.21, "r²SCAN": 0.07}, "emitted_light_eV": {"HSE06": 0.91, "DD-r²SCAN": 1.75, "HISS": 1.25, "r²SCAN": 0.67}, "its_width_at_0_K_eV": {"DD-r²SCAN": 0.47, "HISS": 0.47}, "absorbed_light_that_frees_the_carrier_eV": {"HSE06": 4.21, "DD-r²SCAN": 5.57, "HISS": 5.09, "r²SCAN": 3.63}, "doubts_on_the_cross_section": "An attractive centre often captures much faster through its hydrogen-like states. A value over 1.0e-13 cm² passes what s-wave scattering allows at 300 K, so it only shows that the capture is very fast.", "direct_multiphonon_cross_section_at_300_K_cm²": {"DD-r²SCAN": 1.1e-19, "r²SCAN": 2.2e-13}, "in_HSE06": {"coupling_eV_per_u½Å": 0.026, "coupling_taken_at": "S_O(+1)", "Sommerfeld_factor_at_300_K": 35.0}}, "hole_capture": {"reaction": "S_O(+1) + h⁺ → S_O(+2)", "centre": "repulsive", "energy_released_eV": {"HSE06": 3.05, "DD-r²SCAN": 4.15, "HISS": 3.73, "r²SCAN": 2.09}, "Marcus's_barrier_eV": {"HSE06": 0.3, "DD-r²SCAN": 0.66, "HISS": 0.43, "r²SCAN": 0.06}, "emitted_light_eV": {"HSE06": 1.37, "DD-r²SCAN": 2.26, "HISS": 1.82, "r²SCAN": 0.59}, "its_width_at_0_K_eV": {"HSE06": 0.46, "DD-r²SCAN": 0.47, "HISS": 0.47, "r²SCAN": 0.45}, "absorbed_light_that_frees_the_carrier_eV": {"HSE06": 4.67, "DD-r²SCAN": 6.08, "HISS": 5.66, "r²SCAN": 3.55}, "doubts_on_the_cross_section": "The coupling along the line is very weak, as it is where symmetry forbids it, so other vibrations, or a band just past the edge, may carry the capture. A point charge overstates the repulsion of so heavy or weakly screened a carrier.", "direct_multiphonon_cross_section_at_300_K_cm²": {"HSE06": "under 1e-24", "DD-r²SCAN": "under 1e-24", "HISS": "under 1e-24", "r²SCAN": "under 1e-24"}, "in_HSE06": {"coupling_eV_per_u½Å": 0.0035, "coupling_taken_at": "S_O(+1)", "Sommerfeld_factor_at_300_K": 2.2e-09}}, "agreement_between_methods": {"the_level_lies": {"in the gap's upper half": "HSE06, DD-r²SCAN and HISS", "in the gap's lower half": "r²SCAN"}, "the_lower_barrier_on_the_curves_is": {"the electron's": "DD-r²SCAN", "neither, within 0.05 eV or both too high": "r²SCAN"}, "the_electron's_capture_is": {"inverted": "HSE06, DD-r²SCAN, HISS and r²SCAN"}, "the_hole's_capture_is": {"inverted": "HSE06, DD-r²SCAN, HISS and r²SCAN"}, "range_of_λ_among_the_hybrids_as_percent_of_its_mean": 15}, "atoms_in_HSE06": {"orbital_that_takes_the_carrier": "By Löwdin's projections at x = 0.5 and one k-point, which can make like atoms differ, it has 42% on Ge1 (mostly s), 18% on S1 (mostly p), 10% on O4 (mostly p), 5% on O1 (mostly p) and 5% on O2 (mostly p), and 2% on the half of the atoms that is furthest from the defect.", "bonds_and_near_distances_that_change_most_Å_from_+2_to_+1": ["O4–Ge1 1.885 → 2.324", "Ge4–O4 1.949 → 1.793", "Ge3–O4 1.893 → 1.779", "Ge1–S1 2.288 → 2.355", "Ge1–O3 1.711 → 1.763", "Ge2–S1 2.361 → 2.311"], "columns": "atom | place at x = 0, in Å from the defect's middle | move to x = 1, in Å | moments at x = 0 and 1, in μB | Bader charges likewise", "nearest_atoms": ["Ge1 | -0.07 0.13 1.26 | 0.09 0.17 -0.31 | 0.00 0.42 | 2.25 1.73", "S1 | -0.10 0.13 -1.03 | -0.27 -0.21 -0.31 | 0.00 0.19 | 0.43 0.38", "O1 | -1.32 -0.90 -1.21 | -0.19 -0.33 -0.13 | 0.00 0.05 | -1.24 -1.22", "O2 | -1.19 1.41 1.21 | -0.10 0.04 -0.25 | 0.00 0.07 | -1.27 -1.28", "O3 | -0.74 -1.37 1.74 | 0.06 0.20 -0.10 | 0.00 0.05 | -1.25 -1.26", "O4 | 1.43 0.37 2.38 | 0.16 0.10 0.28 | 0.00 0.09 | -1.30 -1.31", "Ge2 | 1.81 -0.82 -2.04 | -0.12 -0.07 0.01 | 0.00 0.01 | 2.39 2.36", "Ge3 | 2.64 1.77 1.97 | 0.03 -0.01 0.12 | 0.00 0.02 | 2.57 2.58", "Ge4 | 1.71 -0.76 3.94 | 0.08 0.06 0.07 | 0.00 0.01 | 2.56 2.59"]}, "curves_in_HSE06": {"columns": "x | Q in u½Å | the cell's energy in eV above its own minimum, of S_O(+2) | of S_O(+1). Brackets mark a point that the curve leaves out, as one charge's electrons are changing their state there or before it, and a dash one that wasn't obtained.", "points": ["-0.98 | -7.65 | 2.607 | –", "-0.74 | -5.80 | 1.419 | –", "-0.51 | -3.98 | 0.626 | (2.473)", "-0.28 | -2.22 | 0.181 | (1.925)", "0.00 | 0.00 | 0.000 | (1.327)", "0.25 | 1.95 | 0.114 | 0.804", "0.50 | 3.91 | 0.413 | 0.368", "0.75 | 5.86 | 0.846 | 0.093", "1.00 | 7.82 | 1.382 | 0.000", "1.31 | 10.22 | 2.156 | 0.140", "1.64 | 12.80 | 3.127 | 0.600", "1.97 | 15.42 | 4.280 | 1.402", "2.32 | 18.14 | 5.695 | 2.603"]}, "host_crystal": {"primitive_cell_Å": ["4.9873 0.0000 0.0000", "-2.4936 4.3191 0.0000", "0.0000 0.0000 5.6746"], "supercell_matrix": [[0, 1, -2], [2, -1, 0], [-3, -2, 0]], "nearest_image_Å": 12.4, "means_over_directions_in_r²SCAN": {"optical_permittivity": 2.95, "static_permittivity": 5.92, "mean_longitudinal_optical_phonon_meV": 88}, "masses_of_one_band_and_valley_in_HSE06": {"electron": {"density_of_states": 0.41, "harmonic_mean": 0.41}, "hole": {"density_of_states": 10.0, "harmonic_mean": 4.3}}}, "notes_on_the_results": {"notes_with_values_in_HSE06_unless_they_name_another_method": ["In S_O(+2), S has left its site.", "The search for starts, in HSE06 or r²SCAN, met a state well under its own lowest S_O(+2), at this charge or another, in which the host had rearranged further or another defect had formed. That state wasn't taken as a start.", "This S_O(+1) lies 1.78 eV above the lowest that was found at that charge, and so is metastable. The level between the two charges' lowest states is at 1.27 eV from the valence band's edge.", "In S_O(+1), S has left its site.", "The search for starts, in HSE06 or r²SCAN, met a state well under its own lowest S_O(+1), at this charge or another, in which the host had rearranged further or another defect had formed. That state wasn't taken as a start.", "In HSE06 and HISS the range of the electron's barrier includes an extension from a point at which two orbitals seem to mix, which tends to be too high.", "In HSE06 and r²SCAN the curves leave out one or more points at or between the minima, from where the energy or slope breaks from their trend, so barriers beyond that are less sure."]}, "run_times": ["HSE06 relaxation and search for lower electronic states in our DFT code, 4 runs (126 atoms): 19 to 28 s each on one H100.", "HSE06 in our DFT code: both charges' relaxations, the points of both curves, and the searches for lower electronic states (126 atoms): 131 s on one H100.", "HSE06 relaxation of the perfect supercell, and band edges in the primitive cell, in our DFT code (126 atoms): 12 s on one H100.", "HSE06 electron–phonon couplings with the band edges in our DFT code (126 atoms): 108 s on one H100.", "DD-r²SCAN in our DFT code: both charges' relaxations, the points of both curves, and the searches for lower electronic states (126 atoms): 226 s on one H100.", "DD-r²SCAN relaxation of the perfect supercell, and band edges in the primitive cell, in our DFT code (126 atoms): 15 s on one H100.", "HISS in our DFT code: both charges' relaxations, the points of both curves, and the searches for lower electronic states (126 atoms): 211 s on one H100.", "HISS relaxation of the perfect supercell, and band edges in the primitive cell, in our DFT code (126 atoms): 29 s on one H100.", "r²SCAN in our DFT code: both charges' relaxations, the points of both curves, and the searches for lower electronic states (126 atoms): 704 s on 32 vCPUs (AMD EPYC 9755).", "r²SCAN relaxation of the perfect supercell, and band edges in the primitive cell, in our DFT code (126 atoms): 13 s on 32 vCPUs (AMD EPYC)."]}